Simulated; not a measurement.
{"formula": "CrPd6Te", "space_group": "P4/mmm", "property": "Bader charges", "method": {"name": "r²SCAN, with Bader's analysis of the density", "program": "our DFT code", "known_error": "In our tests on over 100 crystals, our DFT code's and VASP's mean charges of an element differed by 0.01 e in the median, and by about 0.3 e at most, in perchlorates, where our DFT code's match a calculation with all the electrons."}, "notes": ["Sites are numbered by element in the order of the structure's list, and are given only where an element's atoms differ by 0.05 e or more.", "A Bader charge is not an oxidation state: in a salt it's usually smaller, and in an alloy it also counts how the atoms share the space.", "Our own script averages the atoms' charges, and gives any maximum of the density on a bond between two like atoms of a non-metal or metalloid to those atoms.", "Electrons between the atoms, as in an electride, count as an atom's unless the density has a maximum there.", "The values leave out spin–orbit coupling.", "The remaining notes are on the crystal's structure and ground state.", "r²SCAN can give a metal moments that are too large, or that the real one lacks, and can choose the wrong order."], "values": {"mean_charges_e": {"Cr": 1.01, "Pd": -0.23, "Te": 0.35}, "charges_of_unlike_sites_e": {"Pd1": -0.3, "Pd2": -0.13, "Pd3": -0.23}, "mean_basin_volumes_Å3": {"Cr": 10.9, "Pd": 16.0, "Te": 18.8}}, "structure": {"cell": {"a": 3.977, "c": 7.948}, "sites": [["Cr", "1a", 0, 0, 0], ["Pd", "1c", 0.5, 0.5, 0], ["Pd", "1d", 0.5, 0.5, 0.5], ["Pd", "4i", 0, 0.5, 0.2397], ["Te", "1b", 0, 0, 0.5]], "relaxed_in": "r²SCAN", "starting_structure": "a calculated one from the Alexandria database"}, "ground_state": {"method": "r²SCAN", "program": "our DFT code", "energy_above_hull_meV_per_atom": 52, "magnetic_order": "antiferromagnetic"}, "run_times": {"this_property": ["Our DFT code, r²SCAN single point with Bader charges (16 atoms, 392 k-points, spin-polarised): 50 s on 16 vCPUs (AMD EPYC)."]}}